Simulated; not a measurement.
{"formula": "C7H16AgN3O4", "space_group": "P-1", "property": "spin–orbit splittings at the band edges", "method": {"name": "r²SCAN with spin–orbit coupling", "program": "dft", "known_error": "In our tests on 11 semiconductors with no atom heavier than tellurium, r²SCAN's split-off energies were typically 5% under the measured ones (in Carrier and Wei, arXiv:cond-mat/0403409), while its gaps are usually too narrow, and its spin splittings have had only one test against measurement (Sakano et al., arXiv:1205.3005)."}, "notes": ["The bands, and so the gap, were made self-consistent with spin–orbit coupling, with no atom moved.", "The crystal has an inversion, which with time reversal keeps every level twofold, so no band's spins are split.", "Coordinates of k are in the reciprocal axes of the conventional cell.", "The remaining notes are on the crystal's structure and ground state.", "r²SCAN+rVV10 puts Cu's and Ag's filled d levels too high, so such a compound's gap is typically 0.6 to 1.1 eV too narrow, and can close."], "values": {"r²SCAN_gap_without_the_coupling_eV": 3.96, "r²SCAN_gap_with_the_coupling_eV": 3.95, "valence_top_at": "near k = (0.17, 0.42, 0.08)", "conduction_bottom_at": "zone-boundary point k = (0, 0, 0.5)", "valence_spin_splitting_meV": 0, "valence_spin_splitting_coefficient_α_eV_Å": 0, "conduction_spin_splitting_meV": 0, "conduction_spin_splitting_coefficient_α_eV_Å": 0}, "structure": {"cell": {"a": 7.242, "b": 8.474, "c": 8.77, "alpha": 110.83, "beta": 99.31, "gamma": 92.28}, "sites": [["Ag", "2i", 0.2491, 0.457, 0.2173], ["C", "2i", 0.0127, 0.2518, 0.8138], ["C", "2i", 0.0401, 0.7609, 0.3658], ["C", "2i", 0.1018, 0.3466, 0.5917], ["C", "2i", 0.2136, 0.211, 0.852], ["C", "2i", 0.3053, 0.3167, 0.6408], ["C", "2i", 0.3339, 0.1217, 0.3746], ["C", "2i", 0.3494, 0.3328, 0.821], ["O", "2i", 0.0797, 0.8293, 0.8322], ["O", "2i", 0.3297, 0.7225, 0.7473], ["O", "2i", 0.3388, 0.8623, 0.0096], ["O", "2i", 0.351, 0.1519, 0.5464], ["N", "2i", 0.2284, 0.7023, 0.3961], ["N", "2i", 0.2488, 0.8049, 0.8633], ["N", "2i", 0.2614, 0.2208, 0.0258], ["H", "2i", 0.0036, 0.3835, 0.8956], ["H", "2i", 0.047, 0.894, 0.4482], ["H", "2i", 0.0863, 0.8292, 0.1571], ["H", "2i", 0.0675, 0.3262, 0.4595], ["H", "2i", 0.0897, 0.481, 0.6602], ["H", "2i", 0.1721, 0.1333, 0.0406], ["H", "2i", 0.1868, 0.0958, 0.3112], ["H", "2i", 0.2264, 0.0812, 0.7698], ["H", "2i", 0.2544, 0.7038, 0.5153], ["H", "2i", 0.331, 0.7866, 0.3927], ["H", "2i", 0.3362, 0.4636, 0.9006], ["H", "2i", 0.3945, 0.1861, 0.0445], ["H", "2i", 0.4097, 0.013, 0.3211], ["H", "2i", 0.3968, 0.4123, 0.6213], ["H", "2i", 0.3986, 0.2313, 0.356], ["H", "2i", 0.4943, 0.3065, 0.8526]], "relaxed_in": "r²SCAN+rVV10", "starting_structure": "a measured one from the Crystallography Open Database"}, "ground_state": {"method": "r²SCAN+rVV10", "program": "dft", "energy_above_hull_meV_per_atom": 281, "magnetic_order": "none"}, "notes_on_the_results": {"notes": ["Without the coupling, neither edge is a threefold level that lies clear of the other bands, so no split-off energy is given.", "The remaining notes are on the crystal's structure and ground state.", "Its volume ends 6% smaller than in the measured structure from which it began. The calculation leaves out thermal and zero-point expansion."]}, "run_times": {"this_property": ["r²SCAN single point, 2 runs (62 atoms): 7 s (24 k-points) and 18 s (96 k-points) on 16 vCPUs (AMD EPYC).", "r²SCAN single point with band energies, 2 runs (62 atoms, 24 k-points): 15 s (bands at 45 k-points) and 20 s (bands at 93 k-points) on 16 vCPUs (AMD EPYC).", "r²SCAN+SOC single point with band energies (62 atoms, 24 k-points, with a search for the band edges over many further k-points): 20 s on 16 vCPUs (AMD EPYC).", "Together these used 21 vCPU-minutes."]}}